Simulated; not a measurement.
{"material": "amorphous Hf₈₁Ba₁₉ oxide", "nominal_atomic_percent": {"Ba": 6.76, "Hf": 28.83, "O": 64.41}, "how_its_cells_were_made": "The learned potential PET-MAD-S 1.6 cooled 6 melts of about 101 atoms (starting temperature 4100 to 4500 K) at 90 to 99 K/ps, with its pressure corrected to DFT's, to 45% of their starting temperature, and then to 300 K in a few ps. VASP, in r²SCAN+rVV10 without spin, then relaxed each glass's atoms and volume at 0 K. Springs kept the hot anions from pairing. So fast a quench leaves more disorder than a real glass has, and the composition may really crystallise or unmix.", "cell": "Number 3 of 6. One cell's values scatter about the glass's.", "atoms_in_the_cell": {"Ba": 7, "Hf": 29, "O": 65}, "structure": {"method": "A learned potential's quench, last relaxed in r²SCAN+rVV10 by our DFT code.", "cubic_cell_side_angstrom": 11.359, "positions_angstrom": {"Ba": [[1.78, 8.31, 10.31], [5.91, 0.74, 4.29], [7.84, 5.34, 2.35], [10.93, 10.72, 7.77], [1.93, 0.97, 10.62], [5.38, 7.89, 4.97], [11.26, 0.91, 2.66]], "Hf": [[7.35, 4.84, 9.87], [1.21, 8.79, 5.36], [5.57, 4.64, 6.49], [8.64, 10.4, 1.11], [9.68, 1.68, 5.6], [2.59, 4.59, 9.49], [8.53, 8.13, 9.27], [11.02, 6.45, 7.84], [3.18, 2.81, 2.85], [9.42, 2.54, 11.19], [4.79, 1.91, 8.68], [5.56, 2.89, 0.29], [7.02, 10.47, 7.19], [5.41, 10.53, 10.44], [2.95, 10.32, 2.05], [2.25, 2.7, 6.49], [10.88, 3.04, 8.32], [10.59, 5.69, 11.0], [1.63, 5.51, 1.73], [5.98, 8.81, 1.74], [5.1, 7.5, 9.12], [8.62, 5.31, 6.09], [2.91, 5.91, 6.45], [9.0, 9.75, 4.11], [7.6, 2.42, 7.72], [4.49, 6.25, 0.79], [3.22, 10.5, 7.62], [0.0, 4.62, 4.42], [0.32, 8.41, 2.41]], "O": [[3.65, 4.08, 7.57], [6.17, 3.23, 9.41], [3.73, 3.02, 10.26], [5.71, 2.62, 6.82], [1.77, 6.03, 8.2], [1.39, 5.06, 11.07], [0.02, 6.92, 1.03], [5.55, 1.13, 10.88], [3.22, 2.32, 4.71], [2.75, 7.15, 1.38], [6.59, 0.74, 8.49], [10.21, 9.75, 2.2], [2.57, 0.97, 2.15], [3.32, 1.26, 7.32], [9.55, 0.75, 0.66], [7.79, 8.7, 2.54], [6.34, 9.28, 9.02], [10.97, 1.92, 9.97], [7.0, 6.75, 9.28], [4.09, 0.08, 9.24], [9.07, 6.81, 7.42], [1.8, 10.45, 6.16], [3.51, 4.59, 1.63], [8.69, 9.61, 8.0], [10.45, 2.81, 4.13], [10.86, 4.86, 9.21], [5.09, 10.31, 6.57], [10.63, 4.74, 6.61], [7.32, 4.65, 7.71], [1.63, 4.55, 5.68], [5.31, 8.04, 11.26], [4.74, 9.77, 2.96], [3.7, 8.76, 8.58], [7.75, 0.75, 6.16], [9.53, 1.63, 7.66], [8.35, 3.25, 5.9], [8.64, 5.81, 11.11], [1.53, 3.11, 8.52], [0.31, 8.11, 7.0], [4.86, 6.41, 7.39], [1.89, 9.25, 3.45], [10.38, 3.97, 0.78], [7.53, 9.45, 5.43], [9.56, 5.52, 4.3], [3.84, 10.18, 0.3], [1.33, 3.75, 2.86], [6.65, 10.43, 0.7], [1.25, 9.79, 1.09], [8.22, 11.28, 3.06], [4.23, 5.16, 5.13], [1.67, 10.51, 8.97], [7.57, 3.08, 0.47], [2.81, 7.68, 5.63], [0.79, 6.31, 3.42], [8.81, 9.16, 10.92], [10.2, 11.21, 4.96], [5.92, 4.98, 0.06], [5.08, 2.48, 2.22], [5.63, 6.89, 2.31], [0.31, 2.07, 6.48], [10.78, 8.56, 4.3], [10.53, 7.39, 9.6], [8.78, 3.31, 9.36], [3.85, 6.16, 10.1], [6.86, 5.62, 5.21]]}}, "density": {"method": "The volume that VASP's r²SCAN+rVV10 gave after the learned potential's quench.", "known_error": "It was 4% from the measured density (root mean square) in 45 oxide glasses and dense films.", "g_per_cm3": 8.13}, "thermal_conductivity": {"method": "Calculated by the harmonic theory of Allen and Feldman, in r²SCAN+rVV10 without spin, by our plane-wave PAW DFT code. That relaxed the cell's atoms again at its volume, to 0.003 eV/Å, and found its force constants by perturbation theory, at 500 eV and Γ. They were interpolated to 4×4×4 wavevectors, with the long-ranged forces of the Born charges. A mode's diffusivity sums its couplings to the others by the heat flux, and we gave that sum's delta function a Gaussian's standard deviation of 0.99 meV, which is four spacings of the lower half of the modes. The modes have Bose–Einstein statistics, and the structure is frozen at every temperature. Anharmonicity, the long free paths of sound waves, any electrons' heat and a film's interfaces are left out.", "known_error": "It usually reads low, and it failed its check on films. For about 55 bulk oxide glasses at room temperature, it gave a median 0.8 of the measured value, and 0.65 to 1.1 for eight in ten. About a quarter of those were measured as diffusivities, which we multiplied by our own heat capacities. For 19 oxide and nitride films the median was 0.8 too, but that range was 0.5 to 1.6, and it predicted the changes between one laboratory's films no better than assuming none. In–Zn and In–Ga–Zn oxides read 0.45 to 0.75, and no oxide of Hf or Zr could be checked. Other temperatures are nearly unchecked, and the cold values can be much lower still, as Si₃N₄'s was at 100 K.", "at_300_k_w_per_m_k": 0.652, "along_x_y_and_z_at_300_k_w_per_m_k": [0.749, 0.608, 0.6], "by_temperature_w_per_m_k": {"100 K": 0.346, "150 K": 0.461, "200 K": 0.546, "250 K": 0.608, "300 K": 0.652, "400 K": 0.707, "500 K": 0.737, "600 K": 0.755}}, "dielectric_response": {"method": "Perturbation theory in r²SCAN+rVV10 by our DFT code, on a shifted 2×2×2 mesh, with the ions' part from the harmonic modes at Γ. One soft mode can dominate that part in a cell.", "known_error": "These weren't themselves checked against measurements. In 356 oxide cells both constants were a median 2% above those of a method in VASP, whose static constant erred by about 25% against measured oxides. That one was 1.6 to 1.8 times too high for five of nine films with much La or Zr, and only 0.4 to 0.6 of the four highest measured constants, those of Nb₂O₅, SrTa₂O₆, LaLuO₃ and a bismuth borate.", "electronic_dielectric_constant": 3.93, "static_dielectric_constant": 18.1, "mean_born_charges_e": {"Ba": 2.77, "Hf": 4.8, "O": -2.44}}, "run_times": ["r²SCAN+rVV10 relaxation, perturbation theory with a field and Allen–Feldman sums in our DFT code (101 atoms): 776 s on 16 vCPUs (AMD EPYC)."]}